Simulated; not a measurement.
{"material": "amorphous As₄₈Ga₁₇Se₃₅", "nominal_atomic_percent": {"As": 48.0, "Ga": 17.0, "Se": 35.0}, "how_its_cells_were_made": "A learned potential (a NEP) cooled 6 melts of about 100 atoms (starting temperature 1200 K) at 0.7 K/ps, under 0.3 GPa, and another, PET-MAD, annealed them. VASP, in r²SCAN+rVV10 without spin, then relaxed each glass's atoms and volume at 0 K. The melts were cooled under a load, which was chosen to bring six trial glasses near their measured densities. So fast a quench leaves more disorder than a real glass has, and the composition may really crystallise or unmix.", "caution": "Some of these results are doubtful; see the notes after them.", "cell": "Number 3 of 6. One cell's values scatter about the glass's.", "atoms_in_the_cell": {"As": 47, "Ga": 17, "Se": 34}, "structure": {"method": "A learned potential's quench, last relaxed in r²SCAN+rVV10 by our DFT code.", "cubic_cell_side_angstrom": 13.774, "positions_angstrom": {"As": [[12.41, 3.83, 0.87], [1.1, 13.32, 7.86], [4.91, 0.15, 8.28], [12.74, 6.68, 8.17], [5.15, 9.02, 13.66], [4.8, 5.14, 10.73], [1.64, 7.39, 10.0], [2.25, 6.59, 13.37], [12.44, 11.56, 1.78], [8.53, 9.47, 9.75], [4.39, 8.94, 5.09], [12.57, 5.64, 11.75], [12.6, 9.27, 0.79], [3.2, 13.54, 6.53], [7.4, 4.26, 12.76], [2.92, 8.84, 7.02], [4.66, 2.61, 8.09], [10.42, 10.74, 10.69], [6.2, 0.79, 11.45], [10.25, 8.92, 0.06], [7.55, 13.41, 9.65], [0.78, 6.21, 6.57], [0.29, 5.31, 9.79], [6.82, 11.16, 10.31], [3.91, 0.21, 10.54], [9.56, 2.39, 10.51], [0.1, 13.2, 5.53], [10.04, 12.2, 4.78], [2.84, 6.59, 8.03], [9.34, 0.16, 11.45], [4.41, 5.97, 0.65], [11.38, 3.44, 12.09], [9.98, 11.66, 2.38], [3.61, 7.14, 11.39], [2.55, 7.62, 4.04], [11.95, 1.45, 1.31], [4.93, 4.04, 12.95], [11.43, 13.1, 10.44], [12.2, 11.3, 5.66], [2.9, 2.38, 9.87], [9.29, 5.44, 7.98], [7.17, 3.0, 10.6], [7.1, 6.12, 11.09], [2.58, 9.05, 13.56], [1.1, 2.01, 8.12], [2.9, 2.27, 6.33], [0.89, 8.51, 5.66]], "Ga": [[5.7, 10.33, 8.28], [5.65, 4.3, 3.66], [8.09, 4.12, 6.32], [0.06, 1.23, 13.47], [6.12, 7.52, 6.09], [2.85, 9.28, 2.26], [5.44, 11.33, 2.11], [9.79, 7.32, 6.47], [10.1, 2.0, 8.08], [8.49, 10.5, 5.81], [11.2, 5.18, 3.77], [13.32, 1.92, 3.26], [6.34, 0.97, 2.31], [2.49, 13.3, 1.51], [2.91, 2.6, 1.46], [8.65, 3.75, 2.22], [12.12, 8.96, 10.71]], "Se": [[9.89, 9.63, 7.66], [10.77, 6.97, 10.91], [13.67, 9.63, 12.43], [9.65, 3.44, 4.42], [8.14, 1.81, 0.97], [1.9, 1.25, 3.2], [13.46, 4.41, 3.15], [3.26, 10.57, 8.56], [5.53, 8.91, 2.35], [6.15, 7.94, 8.44], [5.46, 11.37, 13.47], [5.72, 2.04, 4.32], [4.45, 0.83, 0.71], [3.48, 4.7, 2.54], [9.33, 9.34, 2.19], [13.24, 9.03, 8.6], [12.93, 1.85, 11.22], [6.37, 11.47, 6.3], [8.09, 8.18, 4.9], [7.1, 5.54, 2.28], [3.18, 11.6, 3.07], [5.82, 5.11, 5.96], [11.26, 4.06, 7.57], [7.11, 8.18, 12.24], [10.45, 5.24, 1.33], [13.22, 10.35, 3.7], [11.61, 7.21, 4.89], [11.18, 13.6, 8.13], [1.57, 3.16, 13.39], [9.72, 11.11, 12.93], [7.96, 1.83, 7.08], [1.19, 12.89, 13.38], [12.63, 1.44, 5.5], [7.07, 12.62, 3.15]]}}, "density": {"method": "The volume that VASP's r²SCAN+rVV10 gave after the learned potential's quench.", "known_error": "It was about 4% under the measured density in 32 chalcogenide glasses and films.", "g_per_cm3": 4.7}, "thermal_conductivity": {"method": "Calculated by the harmonic theory of Allen and Feldman, in r²SCAN+rVV10 without spin, by our plane-wave PAW DFT code. That relaxed the cell's atoms again at its volume, to 0.003 eV/Å, and found its force constants by perturbation theory, at 420 eV and Γ. They were interpolated to 4×4×4 wavevectors. The long-ranged forces of the Born charges are left out in this cell, where the filled and empty levels at that k-point, which may be a defect's, lie within 0.5 eV, and the levels there are smeared by 0.05 eV. A mode's diffusivity sums its couplings to the others by the heat flux, and we gave that sum's delta function a Gaussian's standard deviation of 0.47 meV, which is four spacings of the lower half of the modes. The modes have Bose–Einstein statistics, and the structure is frozen at every temperature. Anharmonicity, the long free paths of sound waves, any electrons' heat and a film's interfaces are left out.", "known_error": "It usually reads low, and it failed its check on changes. For about 35 chalcogenide glasses and films at room temperature, it gave a median of about 0.75 of the measured value, and 0.6 to 1.15 for eight in ten. Most bulk selenides read about 0.7, as did Ge₂Sb₂Te₅, the best-measured film, while one laboratory's films and two Te-rich glasses mostly read high. It followed the changes among bulk Ge–Ga–Se glasses, but among like tellurides it did worse than assuming none. Other temperatures are unchecked, and many such glasses soften or crystallise below 600 K.", "at_300_k_w_per_m_k": 0.179, "along_x_y_and_z_at_300_k_w_per_m_k": [0.182, 0.172, 0.184], "by_temperature_w_per_m_k": {"100 K": 0.157, "150 K": 0.17, "200 K": 0.175, "250 K": 0.178, "300 K": 0.179, "400 K": 0.181, "500 K": 0.182, "600 K": 0.182}}, "notes_on_the_results": {"caution": ["Some or all of this glass's cells have partly unmixed, into domains about as wide as a cell. So the values can depend on the cell's size, and needn't be a uniform glass's."]}, "run_times": ["r²SCAN+rVV10 relaxation, perturbation theory and Allen–Feldman sums in our DFT code (98 atoms): 2,923 s on 16 vCPUs (AMD EPYC)."]}